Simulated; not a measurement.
{"material": "amorphous Ge₃₀Si₁₀Sb₉Se₅₁", "family": "chalcogenide glasses", "design": {"Ge": 30, "As": 0, "Sb": 9, "Si": 10, "Ga": 0, "chalcogens": {"Se": 100}}, "nominal_atomic_percent": {"Ge": 30, "Si": 10, "Sb": 9, "Se": 51.0}, "method": "A learned potential (a NEP fitted to r²SCAN-D3) cooled 16 melts of about 400 atoms from 1400 K at 0.5 K/ps in LAMMPS. The melts were cooled under 0.1 GPa, which was then released. The densities and neighbours are the potential's, at 300 K, over the 16 that stayed amorphous. The mean coordination counts an atom's neighbours, which lie within 1.18 times the sum of the covalent radii. The neighbours are counted in the same way. The rest are means over small cells, which the potential quenched faster. r²SCAN-D3 in the DFT code relaxed the atoms without spin, in a cell whose volume the potential had set, and HSE06 was run on the result. A gap lies between a cell's highest filled and lowest empty levels at Γ. The gap without tail states leaves about four orbitals per hundred atoms out of each band. The formation energy is from the elements' crystals, with no correction. The quench is many orders of magnitude faster than any real melt's, and the glass has no hydrogen or pores, so a deposited film may be denser or lighter. This composition may crystallise or unmix when it is really melted. In tests r²SCAN-D3 lowered the potential's resting cells by 20 to 75 meV/atom, so the potential's structures are approximate.", "check_against_measurements": {"summary": "This method's density was compared with 44 bulk chalcogenide glasses. It was 5% low on average and 12% low at worst, and a change between any two was off by 4.4% (root mean square). Between like glasses of one series it did no better than keeping the volume of an atom constant. The error follows the composition, for a reason that is unchecked. Ge–As–Se glasses with at most 25% Ge and at least 60% Se were 6 to 10% too light and GeS₂ 12%, while selenides with 33 to 40% Ge were within 2%, glasses with Ga within about 3%, and tellurides 0 to 5% too light. The number density is the same quantity over the known mean mass, so it has the same errors. No deposited film was compared, and nor was any gap, formation energy or coordination number.", "properties": {"density": {"bar": "met", "least_change_taken_as_resolved": "13%"}, "number density": {"bar": "met", "least_change_taken_as_resolved": "13%"}}}, "density_g_per_cm3": {"mean": 4.372, "standard_error": 0.008}, "atoms_per_nm3": {"mean": 34.718, "standard_error": 0.061}, "mean_coordination": {"mean": 2.937, "standard_error": 0.005}, "formation_energy_ev_per_atom": {"mean": -0.165, "standard_error": 0.005}, "r2scan_gap_ev": {"mean": 0.712, "standard_error": 0.056}, "r2scan_gap_without_tail_states_ev": {"mean": 1.526, "standard_error": 0.031}, "hse06_gap_ev": {"mean": 1.019, "standard_error": 0.063}, "hse06_gap_without_tail_states_ev": {"mean": 1.903, "standard_error": 0.03}, "each_glass_density_g_per_cm3": [4.365, 4.364, 4.322, 4.325, 4.347, 4.396, 4.408, 4.372, 4.379, 4.344, 4.394, 4.397, 4.327, 4.398, 4.402, 4.406], "neighbours": {"Ge": {"Ge": {"number": 1.095, "distance_angstrom": 2.535}, "Sb": {"number": 0.352, "distance_angstrom": 2.734}, "Si": {"number": 0.033, "distance_angstrom": 2.438}, "Se": {"number": 2.18, "distance_angstrom": 2.498}}, "Sb": {"Ge": {"number": 1.172, "distance_angstrom": 2.734}, "Sb": {"number": 0.802, "distance_angstrom": 2.944}, "Si": {"number": 0.024, "distance_angstrom": 2.623}, "Se": {"number": 1.229, "distance_angstrom": 2.694}}, "Si": {"Ge": {"number": 0.098, "distance_angstrom": 2.438}, "Sb": {"number": 0.022, "distance_angstrom": 2.623}, "Si": {"number": 0.041, "distance_angstrom": 2.371}, "Se": {"number": 3.839, "distance_angstrom": 2.294}}, "Se": {"Ge": {"number": 1.282, "distance_angstrom": 2.498}, "Sb": {"number": 0.217, "distance_angstrom": 2.694}, "Si": {"number": 0.753, "distance_angstrom": 2.294}}}, "small_cells": {"asked": 6, "relaxed": 6, "with_hse06": 6, "whose_relaxation_ended_early": 0, "with_crystalline_order": 0}, "run_times": ["a learned potential's quench at 0.5 K/ps in LAMMPS, 4 melts to a run, 4 runs (400 atoms): 6,892 to 6,969 s each on 4 vCPUs (AMD EPYC).", "a learned potential's quench of 6 small cells in LAMMPS (81 atoms): 243 s on 4 vCPUs (AMD EPYC).", "r²SCAN-D3 relaxation, 6 runs (78 to 81 atoms): 151 to 365 s each on 16 vCPUs (AMD EPYC, Intel Xeon).", "r²SCAN-D3 single point, 6 runs (78 to 81 atoms): 13 to 43 s each on 16 vCPUs (AMD EPYC, Intel Xeon).", "HSE06 single point, 6 runs (78 to 81 atoms): 38 to 47 s each on 16 vCPUs (AMD EPYC, Intel Xeon)."]}